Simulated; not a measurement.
{"formula": "NpIrAl4Si2", "space_group": "P4/mmm", "property": "orbital make-up of the electronic states", "method": {"name": "r²SCAN, with Löwdin's projections of the states", "program": "our DFT code", "known_error": "In our tests on 61 crystals, our DFT code and VASP agreed within 0.05 eV on a centre and 1 point on a share nine times in ten, but another choice of orbitals often changes a share by 10 to 60% of itself, and typically moves a centre by 0.1 eV, or by 0.3 for an early metal's d and 0.7 for a metal's p."}, "notes": ["Our DFT code projects the states on free atoms' orbitals, made orthogonal by Löwdin's method, and our own script averages over energy, so counts and shares are approximate.", "A shell's centre is the mean energy of the middle 80% of its filled states, over all its element's atoms, and its marks are the means around their 10% and 90% points. Its count includes its share of the bonds, so a formally empty shell has one too.", "Energies are from the Fermi level, and states are counted down to −12 eV, or −17 for Np 6d, Al 3p and Si 3p. A shell may have gaps between its marks, so its centre is a mean and needn't be a level. Weight in a distant band can pull a mark far out, and the centre too.", "In reality the 5f states of Np are much changed by spin–orbit coupling and by correlation, which are left out, so their figures are only a rough guide.", "Densities of states are of both spins, and are converged to about 5%, except beside narrow peaks and in dips. Those at the Fermi level are averaged over about 0.1 eV, so beside a steep edge they take in its tail.", "The rest of the states lies in shells that aren't named, such as most elements' outer s, or in no orbital, as between the atoms. Most metals' empty p shells aren't projected on, so their neighbours' counts and shares take in part of that weight.", "The d shell of Np is wide enough to take in part of the neighbours' states, so its weight in the filled states and at the Fermi level can be too high.", "These states are calculated without spin–orbit coupling, which would split Ir 5d.", "The remaining notes are on the crystal's structure and ground state.", "A partly filled 5f shell has several states in r²SCAN, and a calculation can end in one that is up to 0.1 eV per atom above the lowest, with another gap and another ranking of the magnetic orders. In our tests, r²SCAN's volumes for metals with moments on uranium, plutonium or americium ran from 6% too small to 15% too large.", "The ground state's moments on neptunium are the spins alone, without the orbital moments that spin–orbit coupling brings. The real moments on neptunium, and their order, may be quite different, and in many such metals they vanish.", "DFT can miss strong correlation in the 5f bands of neptunium, so the real states at the Fermi level may be quite different.", "r²SCAN can give a metal moments that are too large, or that the real one lacks, and can choose the wrong order."], "caution": "The crystal's structure or ground state is in some doubt; see the notes after the results.", "values": {"filled_shells": {"Np 6d": {"electrons_per_atom": 2.4, "centre_eV": -3.6, "lower_mark_eV": -8.9, "upper_mark_eV": -0.8}, "Np 5f": {"electrons_per_atom": 4.3, "centre_eV": -1.01, "lower_mark_eV": -1.8, "upper_mark_eV": -0.4}, "Ir 5d": {"electrons_per_atom": 8.3, "centre_eV": -3.66, "lower_mark_eV": -5.5, "upper_mark_eV": -2.0}, "Al 3p": {"electrons_per_atom": 2.0, "centre_eV": -4.31, "lower_mark_eV": -9.1, "upper_mark_eV": -0.9}, "Si 3p": {"electrons_per_atom": 2.9, "centre_eV": -4.03, "lower_mark_eV": -7.6, "upper_mark_eV": -1.4}}, "states_at_the_fermi_level_per_eV_per_atom": 0.28, "mean_states_per_eV_per_atom_in_ranges_from_the_fermi_level": {"−1.5 to 0 eV": 0.57, "−0.3 to 0 eV": 0.32, "0 to 0.3 eV": 0.31, "0 to 1.5 eV": 0.57}, "shares_at_the_fermi_level_percent": {"Al 3p": 31, "Np 5f": 28, "Np 6d": 12, "Si 3p": 12, "Ir 5d": 3, "the rest": 14}, "states_at_the_fermi_level_per_eV_per_atom_of_its_element": {"Np 6d": 0.27, "Np 5f": 0.63, "Ir 5d": 0.068, "Al 3p": 0.17, "Si 3p": 0.13}}, "structure": {"cell": {"a": 4.194, "c": 8.001}, "sites": [["Np", "1a", 0, 0, 0], ["Ir", "1b", 0, 0, 0.5], ["Al", "4i", 0, 0.5, 0.3309], ["Si", "2h", 0.5, 0.5, 0.1415]], "relaxed_in": "r²SCAN", "starting_structure": "a calculated one, made by putting other elements into a structure from the Materials Project or the Crystallography Open Database and relaxing it with the learned potential PET-OMat"}, "ground_state": {"method": "r²SCAN", "program": "our DFT code", "energy_above_hull_meV_per_atom": 0, "magnetic_order": "antiferromagnetic", "kind_of_order_is_decided_in_this_method": false}, "notes_on_the_results": {"notes": ["Within 1.5 eV of the Fermi level the density of states, per eV and atom and averaged over about 0.1 eV, is highest (1.14) at +1.05 eV. Within 1.5 eV of the Fermi level it is lowest (0.27) at +0.05 eV.", "The remaining notes are on the crystal's structure and ground state.", "The magnetic order is undecided, since the lowest states are too close to rank with confidence.", "In its magnetic order, a distortion strains the crystal by up to 0.6%, which is averaged out in the structure that is given."]}, "run_times": {"this_property": ["Our DFT code, r²SCAN single point with density of states (16 atoms, 225 k-points, 1,024-point k-mesh for the density of states, spin-polarised): 28 s on 16 vCPUs (AMD EPYC)."]}}